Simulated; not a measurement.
{"formula": "CsPbF5", "space_group": "Imma", "property": "refractive index and optical absorption", "method": {"name": "r²SCAN by independent particles, moved to HSE06's gap, without excitons, local fields, phonons or spin–orbit coupling", "program": "dft", "known_error": "In our tests on 54 crystals with direct gaps over 1.2 eV, it missed the refractive index measured below the gap by 3% on average, while Abbe numbers were about a quarter too high, and absorption near the edge was often only half the measured."}, "notes": ["If p, d or f levels of Pb form a band edge, spin–orbit coupling mixes them, which can brighten a weak or forbidden transition, though not one that parity forbids.", "The onsets rest on HSE06's gap, which is too narrow in such halides, and leave out excitons, which lower a real edge and so take back part of that error. In our tests on five, that gap lay from 1.5 eV under the measured edge of absorption to 0.3 above it.", "The remaining notes are on the crystal's structure and ground state.", "The gap of a halide in r²SCAN is typically 25 to 35% too narrow, by our tests."], "structure": {"cell": {"a": 8.481, "b": 8.548, "c": 8.423}, "sites": [["Cs", "4e", 0, 0.25, 0.7213], ["Pb", "4c", 0.25, 0.25, 0.25], ["F", "4e", 0, 0.25, 0.3142], ["F", "8g", 0.25, 0.0116, 0.25], ["F", "8i", 0.2047, 0.25, 0.0129]], "relaxed_in": "r²SCAN", "starting_structure": "a calculated one from the Alexandria database"}, "values": {"refractive_index_at_long_wavelengths": 1.49, "electronic_permittivity": 2.23, "refractive_index_at_589_nm": 1.51, "refractive_index_at_589_nm_by_polarisation": {"along a": 1.48, "along b": 1.52, "along c": 1.53}, "birefringence_at_long_wavelengths": 0.046, "birefringence_at_589_nm": 0.05, "abbe_number": 42, "onset_of_direct_absorption_at_1_per_μm_eV": 5.39, "onset_above_band_gap_eV": 0.48, "onset_of_direct_absorption_at_10_per_μm_eV": 5.7, "direct_absorption_at_589_nm_per_μm": 0, "efficiency_of_an_ideal_solar_cell_0.5_μm_thick_by_direct_absorption_percent": 0.0}, "ground_state": {"method": "r²SCAN", "program": "dft", "energy_above_hull_meV_per_atom": 8, "magnetic_order": "none"}, "notes_on_the_results": {"notes": ["Every transition is moved up by 1.16 eV, which makes the least direct gap 4.91 eV, as in HSE06. That is also its band gap.", "The transition across r²SCAN's least direct gap, at Γ, is forbidden or nearly so: its Kane energy 2|p|²/m is under 0.01 eV. The first transition at that point whose mean Kane energy is 1 eV or more lies 0.50 eV higher.", "Direct absorption that is under 1 per μm, but can still matter in a thick piece, begins at the least direct gap of 4.91 eV.", "The polarisations' onsets lie close together: their spread, from where one reaches 1 per μm to where all do, is 0.03 eV.", "Up to 12 eV, the mean ε₂, smoothed by 0.1 eV, has peaks of 1.7 at 6.8 eV and 2.3 at 7.9 eV.", "The remaining notes are on the crystal's structure and ground state.", "The crystal's relaxation began in space group C2/c with 14 atoms in the primitive cell, and ended within 0.03 Å of the higher symmetry of space group Imma.", "Another structure of this formula, one built by analogy with a form of CsTbF₅, in space group Cmce, lies 7 meV per atom below the crystal."]}, "run_times": {"this_property": ["HSE06 single point with band energies (14 atoms, 3×3×3 k-mesh, bands at 5 k-points): 11 s on 16 vCPUs (Intel Xeon).", "r²SCAN single point with independent-particle optics (14 atoms, 60 k-points, 116 bands, k·p interpolation between the k-points): 88 s on 4 vCPUs (Intel Xeon).", "r²SCAN single point with independent-particle optics (14 atoms, 60 k-points, 1 k-point for the optics, 30 empty bands): 21 s on 4 vCPUs (Intel Xeon).", "Together these used 10 vCPU-minutes."]}}